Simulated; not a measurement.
{"property": "capture of carriers at a defect's level", "host": "crystalline InGaZnO₄, with Ga and Zn ordered in rows", "formula": "InGaZnO4", "space_group": "P2/m", "defect": "an interstitial O", "symbol": "O_i", "level": "(+2/+1)", "series": ["Capture at the levels of O_i in crystalline InGaZnO₄, with Ga and Zn ordered in rows", "Capture at the (+2/+1) level of O_i in crystalline InGaZnO₄, with Ga and Zn ordered in rows, alone and with a neighbouring defect", "Capture at the (+2/+1) level of interstitials in crystalline InGaZnO₄, with Ga and Zn ordered in rows", "Capture at the (+2/+1) level of interstitial O, in several hosts"], "method": "Every value is calculated by DFT, and not measured, in our plane-wave PAW DFT code. Each is under its method's name: the screened hybrid HSE06; DD-r²SCAN, which is r²SCAN with a share of 1/ε∞ = 0.247 of unscreened exact exchange; the middle-range hybrid HISS; or plain r²SCAN, whose gap is too narrow. The cell has 168 sites, on r²SCAN's lattice, with one mean-value k-point and smooth cutoffs centred on 510 eV (HSE06 and HISS) and 540 eV (DD-r²SCAN and r²SCAN). Each charge's start came from a search of many sites, shapes and spins in r²SCAN and HSE06, on an earlier build, or from further HSE06 relaxations that bettered it. HSE06 relaxed those starts. To find two states that a downhill path joins, one charge's structure is then given the other charge and relaxed. Each method relaxed both states at those spins, and followed each along the line through the minima, with closed shells kept unpolarised. Lower electronic states were searched for at both minima's structures, and not at the other points. The points take a looser SCF tolerance than the default, which moved a test's energy by under 0.2 meV. Where the carrier leaves its orbital on the defect, the difference of the two curves is extended as a straight line. Levels have Kumagai and Oba's correction (Phys. Rev. B 89, 195205), and count from that method's own band edges. The ions beyond the cell are added, as a second vibration that a point charge displaces, to the relaxation energies, Huang–Rhys factors, light, barriers and cross-sections. Cross-sections follow Alkauskas, Yan and Van de Walle (Phys. Rev. B 90, 075202), on each method's anharmonic curves. All take HSE06's electron–phonon coupling with the bands within 26 meV of the edge, uncorrected for the cell's charge, and a point charge's Sommerfeld factor at HSE06's harmonic mean mass. That analysis is by our own code. There is no spin–orbit coupling, dispersion term, vibrational entropy or narrowing of the gap by vibrations.", "lab_check": {"result": "This kind missed most of the marks that were set before it was compared with measurements. Only its levels passed. The figures are HSE06's, mostly for Si, Ge and GaN, and no gate oxide or silicon nitride was checked.", "levels": "Passed in HSE06 and DD-r²SCAN, and missed in the other two. 55 of 57 were found, and missed by 0.13 eV on average (10% of the gap), and by up to 0.67. DD-r²SCAN's missed by 0.13, HISS's by 0.18 and r²SCAN's by 0.28. Differences within a host missed by 0.14 eV, which is 90% of their mean size, though those over 0.2 eV had the right sign in 93% of pairs. The only three in oxides (Ga₂O₃ and ZnO) were all about 0.4 eV too shallow (34 to 71% of their depth). HSE06's gaps of GaN and AlN are 8% too narrow, and the other hybrids' 5 to 16% too wide. Oxides' gaps may be further off.", "relaxation_energies": "Missed. 20 were too large by 0.17 eV on average (53% of the measured mean), as an offset and not a factor, and the other hybrids' were larger still. In GaN about 0.07 eV of that comes from how the measured ones are defined. Changes within a host were good to 28%, and those over 0.1 eV had the right sign in 96% of pairs. Ten phonon energies were 37% too low, largely as they leave out the ions beyond the cell.", "light": "Missed. All 16 energies were too low, by 0.45 eV on average (17%; DD-r²SCAN's missed by 12% and HISS's by 11%) and by up to 1.3 in ZnO, though changes over 0.2 eV within a host all had the right sign. Ten widths in GaN were within 11% on average, but their order was unreliable.", "cross_sections": "Missed badly. 30 of 44 got a value. The 16 that release under three times their relaxation energy were off by a median factor of 10, and by up to 10⁵. The other 14 were off by a median factor of about 6,000, and by up to 10¹⁰ or more, nearly all too low, as were all 7 at attractive centres.", "barriers": "Missed. The cross-sections' own had a value for only 11, which missed by 0.02 eV on average, or as much as their size. Of the 16 classical barriers on the curves, 8 were under 0.1 eV, and the rest were 0.12 to 2.3 eV. So a high barrier or a small cross-section here doesn't show that the real capture is slow."}, "known_error": "A random sample, of 69 levels of 25 defects, was repeated in HSE06 in a cell about twice as large, at one k-point. In gaps over 2 eV the levels moved by 0.3% of the gap on average, the relaxation energies by 1.5% of their mean and the barriers by 5% of theirs. In narrower gaps those were 1.3%, 7% and 27%, the last mostly in a few cases. Cross-sections typically moved under twofold, but at worst by over 10⁵ (in Ge). By the later, fuller set of those repeats, about one in nine distances between the minima, and one in seven Huang–Rhys factors, moved by 10% or more. Searching 26 crossings in all coordinates changed their barriers by about 20% of their mean, and lowered 5 by over 0.1 eV. In a small cell, VASP's HSE06 repeated 172 sums of the two relaxation energies to 0.3% of their mean in the wider gaps, and to 0.5% in the narrower. In one more it ended in another electronic state, and was 55% higher. A barrier that rests on an extended curve is rough. Searching 61 defects again, with three times the random moves, found a lower state at 7 of their 183 stable charges (4%).", "definitions": "Q is the mass-weighted distance along the straight line from the higher charge's minimum (x = 0) to the lower's (x = 1). A charge's relaxation energy is its energy at the other's structure above its own minimum. Its phonon energy is from the cell's curvature along Q about that minimum, and its Huang–Rhys factor counts the phonons in its relaxation. A barrier on the curves is the least classical energy at which the two states meet, with the carrier at its band's edge. Tunnelling or a crossing off the line can make a real activation energy far lower, and a repulsive centre's field adds to it. Marcus's is (released − λ)²/4λ, for the mean relaxation energy λ, where the two are within twofold. A capture is inverted if it releases more than the final charge's relaxation energy. Light's energies are vertical ones, between the level and that band's edge. They're given where they lie in the gap and both charges keep the carrier on the defect, and don't show that it glows. A width is at half height, for a Gaussian. It takes one vibration along the line for all those in the cell, and so is narrower than they would give wherever soft and stiff ones both take part. A cross-section is for direct capture by many phonons alone, into one final structure, and is the coefficient over √(3kT/m), with the density-of-states mass. It leaves out capture through excited or hydrogen-like states, other vibrations, Auger capture and light, so a real one can be far larger. The carrier is taken to be in its band, though many oxides trap holes by themselves. A host's atom between the sites, with an empty site beside it, has sometimes just swung aside by about 1 Å, with its bonds whole. A small v is a vacancy.", "notes_with_values_in_HSE06_unless_they_name_another_method": ["Some of these results are doubtful; see the notes after them."], "band_gap_eV": {"HSE06": 3.02, "DD-r²SCAN": 4.08, "HISS": 4.04, "r²SCAN": 1.79}, "level_above_valence_band_eV": {"HSE06": 0.45, "DD-r²SCAN": 0.86, "HISS": 0.95, "r²SCAN": -0.59}, "distance_between_the_minima_u½Å": {"HSE06": 9.49, "DD-r²SCAN": 9.4, "HISS": 9.39, "r²SCAN": 9.43}, "longest_move_of_an_atom_Å": {"HSE06": 0.96, "DD-r²SCAN": 0.96, "HISS": 0.98, "r²SCAN": 0.93}, "part_of_each_relaxation_energy_from_ions_beyond_the_cell_eV": 0.26, "states": [{"charge": 2, "net_spin_μB": 0, "structure_in_HSE06": "One O lies between the sites, with 2 O at 1.40 to 1.43 Å and 1 In at 2.28 Å. Of the host's other atoms, these have drawn together: In–O from 3.38 to 2.41 Å.", "relaxation_is_a_rough_one_from_an_extended_curve_in": "r²SCAN", "relaxation_energy_eV": {"HSE06": 1.79, "DD-r²SCAN": 2.12, "HISS": 2.48, "r²SCAN": 0.49}, "phonon_energy_meV": {"HSE06": 42, "DD-r²SCAN": 43, "HISS": 47, "r²SCAN": 35}, "Huang_Rhys_factor": {"HSE06": 41.0, "DD-r²SCAN": 47.0, "HISS": 51.0, "r²SCAN": 10.0}}, {"charge": 1, "net_spin_μB": 1, "structure_in_HSE06": "One O lies 0.70 Å from a 4-fold site of O, with 1 O at 1.30 Å and 2 In at 2.27 Å. Of the host's other atoms, these have drawn apart: O–In from 2.21 to 2.99 Å.", "relaxation_is_a_rough_one_from_an_extended_curve_in": "HSE06, DD-r²SCAN, HISS and r²SCAN", "relaxation_energy_eV": {"HSE06": 4.36, "DD-r²SCAN": 4.64, "HISS": 4.99, "r²SCAN": 3.51}, "phonon_energy_meV": {"HSE06": 29, "DD-r²SCAN": 29, "HISS": 30, "r²SCAN": 27}, "Huang_Rhys_factor": {"HSE06": 150.0, "DD-r²SCAN": 150.0, "HISS": 160.0, "r²SCAN": 120.0}}], "electron_capture": {"reaction": "O_i(+2) + e⁻ → O_i(+1)", "centre": "attractive", "energy_released_eV": {"HSE06": 2.57, "DD-r²SCAN": 3.22, "HISS": 3.1, "r²SCAN": 2.38}, "barrier_rests_on_an_extended_curve_in": "HSE06, HISS and r²SCAN", "barrier_on_the_curves_eV": {"HSE06": "0.2 to 0.3, by where the extension begins", "HISS": "0.2 to 0.3, by where the extension begins", "r²SCAN": "0.0 to 0.2, by where the extension begins"}, "no_cross_section": "No usable electron–phonon coupling was obtained."}, "hole_capture": {"reaction": "O_i(+1) + h⁺ → O_i(+2)", "centre": "repulsive", "energy_released_eV": {"HSE06": 0.45, "DD-r²SCAN": 0.86, "HISS": 0.95, "r²SCAN": -0.59}, "barrier_rests_on_an_extended_curve_in": "r²SCAN", "no_cross_section": "No usable electron–phonon coupling was obtained."}, "agreement_between_methods": {"the_level_lies": {"in the gap's lower half": "HSE06, DD-r²SCAN and HISS", "outside the gap": "r²SCAN"}, "the_electron's_capture_is": {"not inverted": "HSE06, DD-r²SCAN, HISS and r²SCAN"}, "the_hole's_capture_is": {"not inverted": "HSE06, DD-r²SCAN, HISS and r²SCAN"}, "range_of_λ_among_the_hybrids_as_percent_of_its_mean": 19}, "atoms_in_HSE06": {"orbital_that_takes_the_carrier": "By Löwdin's projections at x = 0.44 and one k-point, which can make like atoms differ, it has 35% on O1 (mostly p), 32% on O3 (mostly p) and 17% on O2 (mostly p), and 1% on the half of the atoms that is furthest from the defect.", "bonds_and_near_distances_that_change_most_Å_from_+2_to_+1": ["O3–O1 1.430 → 2.506", "Ga2–O3 3.069 → 2.057", "In1–O6 2.411 → 3.103", "O6–Ga3 2.782 → 2.230", "Ga1–O2 2.083 → 2.539", "Ga1–O1 2.441 → 2.040"], "columns": "atom | place at x = 0, in Å from the defect's middle | move to x = 1, in Å | moments at x = 0 and 1, in μB | Bader charges likewise", "nearest_atoms": ["O1 | 0.00 0.00 0.00 | 0.61 -0.09 0.08 | 0.00 0.47 | -0.15 -0.40", "O2 | 1.36 0.32 -0.09 | 0.31 0.20 -0.26 | 0.00 0.41 | -0.66 -0.42", "O3 | -0.22 -0.55 1.30 | -0.40 -0.25 0.84 | 0.00 0.00 | -0.68 -1.32", "In1 | -0.80 -0.91 -1.93 | 0.09 0.06 0.29 | 0.00 0.01 | 1.99 1.98", "O4 | -2.37 0.10 -0.54 | 0.12 0.02 0.07 | 0.00 0.01 | -1.29 -1.30", "Ga1 | 1.37 0.33 1.99 | -0.36 -0.19 0.08 | 0.00 0.01 | 2.00 2.00", "O5 | -0.53 1.15 -2.39 | 0.01 -0.04 -0.04 | 0.00 0.00 | -1.29 -1.30", "Zn1 | -2.34 0.23 1.42 | 0.09 -0.08 0.10 | 0.00 0.00 | 1.36 1.36", "Ga2 | -0.56 -0.76 4.35 | -0.08 -0.05 -0.14 | 0.00 0.00 | 1.96 2.00", "O6 | -0.72 -0.85 -4.34 | 0.05 0.03 -0.41 | 0.00 0.00 | -1.35 -1.34", "Ga3 | -0.64 -0.80 -7.12 | 0.00 0.00 0.14 | 0.00 0.00 | 1.97 1.99"]}, "curves_in_HSE06": {"columns": "x | Q in u½Å | the cell's energy in eV above its own minimum, of O_i(+2) | of O_i(+1). Brackets mark a point that the curve leaves out, as one charge's electrons are changing their state there or before it, and a dash one that wasn't obtained.", "points": ["-0.30 | -2.88 | 2.628 | (5.540)", "-0.23 | -2.22 | 1.429 | (4.346)", "-0.16 | -1.55 | 0.626 | (3.547)", "-0.11 | -1.00 | 0.238 | (3.161)", "0.00 | 0.00 | 0.000 | (2.925)", "0.11 | 1.05 | 0.177 | (3.044)", "0.22 | 2.11 | 0.552 | 2.324", "0.33 | 3.16 | 0.950 | 1.703", "0.44 | 4.22 | 1.282 | 1.282", "0.56 | 5.27 | 1.518 | 0.960", "0.67 | 6.32 | 1.623 | 0.671", "0.78 | 7.38 | 1.609 | 0.366", "0.89 | 8.43 | (1.551) | 0.100", "1.00 | 9.49 | (1.532) | 0.000", "1.13 | 10.75 | (1.703) | 0.170", "1.25 | 11.83 | (2.134) | 0.636", "1.35 | 12.84 | (2.897) | 1.446", "1.45 | 13.79 | (4.059) | 2.660"]}, "host_crystal": {"primitive_cell_Å": ["6.6346 0.0248 0.0275", "-1.6479 2.8543 0.0000", "1.6985 0.9806 8.6074"], "supercell_matrix": [[-2, -3, 1], [0, 3, -1], [-1, -3, -1]], "nearest_image_Å": 13.2, "means_over_directions_in_r²SCAN": {"optical_permittivity": 4.05, "static_permittivity": 11.9, "mean_longitudinal_optical_phonon_meV": 70}, "masses_of_one_band_and_valley_in_HSE06": {"electron": {"density_of_states": 0.25, "harmonic_mean": 0.25}, "hole": {"density_of_states": 2.1, "harmonic_mean": 1.7}}}, "notes_on_the_results": {"notes_with_values_in_HSE06_unless_they_name_another_method": ["At the other charge's structure O_i(+2) has a lower electronic state than the one whose values are given: by 0.77 eV in HSE06 (net spin 2 μB), 0.97 eV in DD-r²SCAN (net spin 2 μB) and 0.95 eV in HISS (net spin 2 μB).", "When the search's O_i(+2), which is 0.25 eV above the lowest, was given an electron, a carrier stayed spread over the cell as it relaxed.", "In HSE06 the relaxation energy of O_i(+2) is from a calculated point that the curves leave out, where the carrier has partly spread. The extended curve passes above it, at 2.04 eV, since the spreading lowers that point and the extension can overshoot.", "In HSE06, DD-r²SCAN and HISS an atom moves by over 0.6 Å, so one straight vibration describes the change only roughly.", "In DD-r²SCAN the relaxation energy of O_i(+2) is from a calculated point that the curves leave out, where the carrier has partly spread. The extended curve passes above it, at 2.43 eV, since the spreading lowers that point and the extension can overshoot.", "In DD-r²SCAN and HISS the carrier changes its orbital on the defect between the minima. The curves keep to one orbital, so barriers beyond that change are less sure.", "In HISS the relaxation energy of O_i(+2) is from a calculated point that the curves leave out, where the carrier has partly spread. The extended curve passes above it, at 2.81 eV, since the spreading lowers that point and the extension can overshoot.", "In r²SCAN the level lies outside the gap, so one of the two charges would give up its carrier to a band.", "In r²SCAN a curve has a hump between the minima, so the straight line is a poor path, and its barriers, phonon energies and cross-sections may be far off."]}, "run_times": ["HSE06 relaxation and search for lower electronic states in our DFT code, 3 runs (169 atoms): 22 to 41 s each on one H100.", "HSE06 relaxation and search for lower electronic states in our DFT code (169 atoms): 30 s on one H200.", "HSE06 in our DFT code: both charges' relaxations, the points of both curves, and the searches for lower electronic states (169 atoms): 346 s on one H100.", "HSE06 relaxation of the perfect supercell, and band edges in the primitive cell, in our DFT code (168 atoms): 20 s on one H200.", "DD-r²SCAN in our DFT code: both charges' relaxations, the points of both curves, and the searches for lower electronic states (169 atoms): 469 s on one H100.", "DD-r²SCAN relaxation of the perfect supercell, and band edges in the primitive cell, in our DFT code (168 atoms): 27 s on one H200.", "HISS in our DFT code: both charges' relaxations, the points of both curves, and the searches for lower electronic states (169 atoms): 451 s on one H100.", "HISS relaxation of the perfect supercell, and band edges in the primitive cell, in our DFT code (168 atoms): 41 s on one H200.", "r²SCAN in our DFT code: both charges' relaxations, the points of both curves, and the searches for lower electronic states (169 atoms): 2,052 s on 32 vCPUs (AMD EPYC 9755).", "r²SCAN relaxation of the perfect supercell, and band edges in the primitive cell, in our DFT code (168 atoms): 18 s on 32 vCPUs (AMD EPYC)."]}